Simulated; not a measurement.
{"series": "Rh(cyclo[CH2CH2CHCHCH2CHCHCH])* → Rh* + cyclo[CH2CH2CHCHCH2CHCHCH]*, on the clean faces of conductors", "what_changes": "the face", "about": "These values are gathered from the members' own records, and the series may have further members that aren't given here. A pair of members is compared in the methods that have both. The methods disagree on it if two put it in opposite orders, each by more than any stated margin, and it's otherwise too close to tell if one is within that margin. Signs are counted likewise. A percentage is null where the mean size is within the margin. Agreement between methods doesn't show that they're right.", "quantities": [{"quantity": "the reaction's energy, in eV", "methods_and_checks": ["Plane-wave PAW DFT. rev-vdW-DF2 made the structures and vibrations, from starts that learned potentials proposed, and r²SCAN+rVV10, optB88-vdW and RPBE are single points on those structures. optB88-vdW is close kin to rev-vdW-DF2, so their agreement shows little, and RPBE has no dispersion, so it binds large fragments too weakly. A star marks what is adsorbed. Each fragment is alone in its cell on a clean face, where a film that grows is crowded and rough. Energies are electronic, with no zero-point energy unless they say so. Against 9 binding energies of H, O and small molecules on Ru, Rh and Ir, derived from measurements, the mean absolute error was 0.33 eV (29% of the mean size) in rev-vdW-DF2, 0.49 (43%) in r²SCAN+rVV10, 0.33 (29%) in optB88-vdW and 0.29 (25%) in RPBE. In rev-vdW-DF2, all of them were too strong. RPBE's error is mostly that of NH₃ and two alkanes, which it binds too weakly or not at all. In rev-vdW-DF2, 7 differences between them of over 0.2 eV (0.61 on average) were 25% off, and 100% had the right sign. So rev-vdW-DF2 missed our pass mark (0.2 eV and 25%, with differences under 50% off and 85% right in sign). Trends between faces are barely tested. No measured case had a halogen, a precursor or a large ligand, or was on Mo or a compound. In all 26 whole reactions that were checked against tabulated enthalpies (of metal halides, carbonyls and RuO₄), all four methods put the way from the gaseous precursor to the film too far uphill, by a mean 1.6 to 1.9 eV a molecule (47% to 57% of the mean size). Their spread doesn't show this error, and how it's shared among the steps is unknown."], "members": [{"member": "Rh(100)", "rev-vdW-DF2": -0.21, "r²SCAN+rVV10": -0.23, "optB88-vdW": -0.27, "RPBE": -0.02}, {"member": "Rh(111)", "rev-vdW-DF2": 0.19, "r²SCAN+rVV10": -0.02, "optB88-vdW": 0.3, "RPBE": 1.02}, {"member": "Rh(211)", "rev-vdW-DF2": 0.02, "r²SCAN+rVV10": -0.01, "optB88-vdW": -0.06, "RPBE": 0.14}], "agreement": {"margin": 0.05, "all methods but RPBE": {"on_each_member's_sign": {"agree": 1, "disagree": 0, "too_close_to_tell": 2}, "on_each_pair's_order": {"agree": 2, "disagree": 0, "too_close_to_tell": 1}}, "all methods": {"on_each_member's_sign": {"agree": 0, "disagree": 1, "too_close_to_tell": 2}, "on_each_pair's_order": {"agree": 2, "disagree": 0, "too_close_to_tell": 1}}, "r²SCAN+rVV10 against rev-vdW-DF2": {"on_each_member's_sign": {"agree": 1, "disagree": 0, "too_close_to_tell": 2}, "on_each_pair's_order": {"agree": 2, "disagree": 0, "too_close_to_tell": 1}, "mean_difference": -0.0867, "mean_absolute_difference_as_percent_of_the_mean_size": 61.9, "mean_absolute_difference_in_changes_between_members_as_percent_of_their_mean_size": 47.5}, "optB88-vdW against rev-vdW-DF2": {"on_each_member's_sign": {"agree": 2, "disagree": 0, "too_close_to_tell": 1}, "on_each_pair's_order": {"agree": 3, "disagree": 0}, "mean_difference": -0.01, "mean_absolute_difference_as_percent_of_the_mean_size": 59.5, "mean_absolute_difference_in_changes_between_members_as_percent_of_their_mean_size": 47.5}, "RPBE against rev-vdW-DF2": {"on_each_member's_sign": {"agree": 1, "disagree": 0, "too_close_to_tell": 2}, "on_each_pair's_order": {"agree": 3, "disagree": 0}, "mean_difference": 0.38, "mean_absolute_difference_as_percent_of_the_mean_size": 271.4, "mean_absolute_difference_in_changes_between_members_as_percent_of_their_mean_size": 177.5}}}, {"quantity": "the barrier, as the rise from the reactants to the highest of them, the top and the products, in eV", "methods_and_checks": ["Plane-wave PAW DFT. rev-vdW-DF2 made the structures and vibrations, from starts that learned potentials proposed, and r²SCAN+rVV10, optB88-vdW and RPBE are single points on those structures. optB88-vdW is close kin to rev-vdW-DF2, so their agreement shows little, and RPBE has no dispersion, so it binds large fragments too weakly. A star marks what is adsorbed. Each fragment is alone in its cell on a clean face, where a film that grows is crowded and rough. Energies are electronic, with no zero-point energy unless they say so. Against 15 barriers of small molecules on Ru, Rh, Ir and NiAl, derived from measurements (three are those of functionals that match molecular beams, one of them RPBE), the mean absolute error was 0.41 eV (46% of the mean size) in rev-vdW-DF2, 0.50 (55%) in r²SCAN+rVV10, 0.35 (39%) in optB88-vdW and 0.16 (18%) in RPBE. On average rev-vdW-DF2 put the 7 from the gas 0.56 eV (77%) too low, the 5 splittings on the surface 0.29 eV (31%) too low and the 3 recombinations 0.28 eV (22%) too high. In rev-vdW-DF2, 29 differences between them of over 0.2 eV (0.87 on average) were 58% off, and 86% had the right sign. So rev-vdW-DF2 missed our pass mark (0.2 eV and 25%, with differences under 50% off and 85% right in sign). RPBE met it. Trends between faces are barely tested. No measured case had a halogen, a precursor or a large ligand, or was on Mo or a silicide. In all 26 whole reactions that were checked against tabulated enthalpies (of metal halides, carbonyls and RuO₄), all four methods put the way from the gaseous precursor to the film too far uphill, by a mean 1.6 to 1.9 eV a molecule (47% to 57% of the mean size). Their spread doesn't show this error, and how it's shared among the steps is unknown."], "members": [{"member": "Rh(100)", "rev-vdW-DF2": 0.99, "r²SCAN+rVV10": 0.98, "optB88-vdW": 0.91, "RPBE": 1.27}, {"member": "Rh(111)", "note": "The reactants are still whole on both sides of this saddle, so it only changes how they're bound. ", "rev-vdW-DF2": 1.14, "r²SCAN+rVV10": 1.01, "optB88-vdW": 1.21, "RPBE": 1.96}, {"member": "Rh(211)", "r²SCAN+rVV10": 0.94, "optB88-vdW": 0.77, "RPBE": 0.84}]}]}